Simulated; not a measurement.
{"formula": "Ba2CoBr6", "space_group": "P2_1/c", "property": "Bader charges", "method": {"name": "r²SCAN+U+rVV10 (U = 2.3 eV on Co), with Bader's analysis of the density", "program": "our DFT code", "known_error": "In our tests on over 100 crystals, our DFT code's and VASP's mean charges of an element differed by 0.01 e in the median, and by about 0.3 e at most, in perchlorates, where our DFT code's match a calculation with all the electrons."}, "notes": ["A Bader charge is not an oxidation state: in a salt it's usually smaller, and in an alloy it also counts how the atoms share the space.", "Our own script averages the atoms' charges, and gives any maximum of the density on a bond between two like atoms of a non-metal or metalloid to those atoms.", "The remaining notes are on the crystal's structure and ground state.", "In our tests on five chlorides and bromides, the gap in r²SCAN with a U was up to 1.5 eV too narrow.", "r²SCAN+U+rVV10 can choose the wrong magnetic order, or give one to a crystal that really has none."], "structure": {"cell": {"a": 6.874, "b": 8.14, "c": 12.057, "beta": 123.54}, "sites": [["Ba", "4e", 0.287, 0.1025, 0.7431], ["Co", "2a", 0, 0, 0], ["Br", "4e", 0.1665, 0.0136, 0.25], ["Br", "4e", 0.2098, 0.7074, 0.045], ["Br", "4e", 0.3601, 0.1678, 0.0426]], "relaxed_in": "r²SCAN+U+rVV10 (U = 2.3 eV on Co)", "starting_structure": "a calculated one from the Alexandria database"}, "values": {"mean_charges_e": {"Ba": 1.57, "Co": 1.13, "Br": -0.71}, "mean_basin_volumes_Å3": {"Ba": 26.7, "Co": 11.7, "Br": 36.0}}, "ground_state": {"method": "r²SCAN+U+rVV10", "program": "our DFT code", "energy_above_hull_meV_per_atom": 10, "magnetic_order": "antiferromagnetic"}, "run_times": {"this_property": ["Our DFT code, r²SCAN+U+rVV10 single point with Bader charges (18 atoms, 72 k-points, spin-polarised): 86 s on 16 vCPUs (Intel Xeon)."]}}